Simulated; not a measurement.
{"formula": "LiAg2LaCl6", "space_group": "R3", "property": "band gap", "method": {"name": "HSE06, without phonons or spin–orbit coupling, but for the values that name the coupling", "program": "dft"}, "caution": "The crystal's structure or ground state is in some doubt; see the notes after the results.", "values": {"band_gap_eV": 4.35, "gap_type": "direct", "valence_top_at": "Γ", "conduction_bottom_at": "Γ", "least_direct_gap_eV": 4.35, "band_gap_with_spin_orbit_eV": 4.3}, "structure": {"cell": {"a": 6.76, "c": 18.52}, "sites": [["Li", "3a", 0, 0, 0], ["Ag", "3a", 0, 0, 0.2011], ["Ag", "3a", 0, 0, 0.6947], ["La", "3a", 0, 0, 0.5], ["Cl", "9b", 0.0016, 0.3003, 0.0889], ["Cl", "9b", 0.0227, 0.6873, 0.5952]], "relaxed_in": "r²SCAN+rVV10", "starting_structure": "a calculated one from the Alexandria database"}, "ground_state": {"method": "r²SCAN+rVV10", "program": "dft", "energy_above_hull_meV_per_atom": 75, "band_gap_eV": 3.33, "magnetic_order": "none"}, "notes_on_the_results": {"notes": ["The gap with spin–orbit coupling is HSE06's, less the 0.05 eV that the coupling takes from the gap in r²SCAN on this structure.", "The remaining notes are on the crystal's structure and ground state.", "The crystal's relaxation moved far from the starting structure."], "on_the_method": {"known_error": "In our tests on ten ionic halides to which it gave 4 to 6 eV, HSE06 was 1.1 to 2.6 eV narrower than the measured band gap."}}, "run_times": {"this_property": ["HSE06 single point with band energies (10 atoms, 25 k-points, bands at 3 k-points): 13 s on 16 vCPUs (Intel Xeon).", "r²SCAN single point, 2 runs (10 atoms): 9 s (50 k-points) and 28 s (196 k-points) on 4 vCPUs (Intel Xeon).", "r²SCAN single point with band energies, 2 runs (10 atoms, 50 k-points): 15 s (bands at 10 k-points) and 29 s (bands at 40 k-points) on 4 vCPUs (Intel Xeon).", "r²SCAN+SOC single point with band energies (10 atoms, 50 k-points, with a search for the band edges over many further k-points): 21 s on 16 vCPUs (Intel Xeon).", "Together these used 14 vCPU-minutes.", "Of these, the runs added for a study of the band edges with spin–orbit coupling (methods run: r²SCAN, r²SCAN+SOC) used 11 vCPU-minutes.", "A calculation may also rest on runs that weren't added for it."]}}